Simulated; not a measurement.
{"formula": "NdFeO3", "space_group": "Pnma", "property": "electric field gradients and quadrupole couplings", "method": {"name": "r²SCAN+U (U = 2.5 eV on Fe)", "program": "our DFT code", "known_error": "In our tests on 74 crystals, none a known magnet or with a U, 83 quadrupole couplings lay typically 10% from the measured ones, but small ones can be far off, and in four salts with nearly degenerate d orbitals Fe's Mössbauer splittings were mostly 1.6 to 3 times too large."}, "notes": ["The gradients are for atoms at rest. Vzz is the tensor's principal value of largest size. A coupling is the size of eQVzz/h, for the isotope's tabulated quadrupole moment Q (Stone, IAEA, INDC(NDS)-0833, 2021). A site's number counts its element's sites in the structure's order.", "The gradients are those of the magnetic state, whose order, uneven filling of the orbitals or slight distortion can give a site a gradient or an asymmetry that the structure's symmetry forbids. Where it makes a site's atoms differ, the largest is given. An NQR line leaves out the hyperfine field of that order, which would split it.", "Any hyperfine field from the 4f moments of Nd is left out.", "The remaining notes are on the crystal's structure and ground state.", "Nd is calculated as trivalent, with its 4f electrons held in the core, so their moment and levels are left out. Its PAW file is pslibrary's, regenerated with an added f projector that was set by agreement with VASP.", "In our tests on oxides, the gap in r²SCAN with a U missed measured ones by 0.5 eV on average, and was about as often too wide as too narrow.", "r²SCAN+U can choose the wrong magnetic order, or give one to a crystal that really has none."], "structure": {"cell": {"a": 5.62, "b": 7.786, "c": 5.458}, "sites": [["Nd", "4c", 0.0526, 0.25, 0.4872], ["Fe", "4a", 0, 0, 0], ["O", "4c", 0.4758, 0.25, 0.5879], ["O", "8d", 0.2065, 0.5468, 0.7064]], "relaxed_in": "r²SCAN+U (U = 2.5 eV on Fe)", "starting_structure": "a measured one from the Crystallography Open Database"}, "values": {"sites": {"Nd": {"Vzz_1e21_V_per_m2": null}, "Fe": {"Vzz_1e21_V_per_m2": 0.92, "asymmetry": 0.64}, "O1": {"Vzz_1e21_V_per_m2": 4.01, "asymmetry": 0.22, "Vzz_axis": "along b", "isotope": "17O", "quadrupole_coupling_size_MHz": 2.48, "highest_NQR_line_MHz": 0.737}, "O2": {"Vzz_1e21_V_per_m2": 3.91, "asymmetry": 0.59, "Vzz_axis": "at 16° to its shortest bond (to Fe)", "isotope": "17O", "quadrupole_coupling_size_MHz": 2.42, "highest_NQR_line_MHz": 0.685}}}, "ground_state": {"method": "r²SCAN+U", "program": "our DFT code", "energy_above_hull_meV_per_atom": 0, "magnetic_order_without_4f_moments": "antiferromagnetic"}, "notes_on_the_results": {"notes": ["In 10²¹ V/m², Vzz comes out as −11.4 (asymmetry 0.16) at Nd. That isn't given as a value, since the 4f electrons are frozen as a round shell, which leaves out their own gradient.", "By Löwdin's projections, O1's p orbital along the axis of Vzz holds 1.67 electrons, and the two across it 1.72 each on average; O2's p orbital along the axis of Vzz holds 1.67 electrons, and the two across it 1.72 each on average. These counts move charge from anions to cations, so they compare only between sites with like neighbours, and to about 0.03 electron. In our tests an imbalance of under 0.2 electron followed the gradient poorly."]}, "run_times": {"this_property": ["Our DFT code, r²SCAN+U single point with electric field gradients (20 atoms, 180 k-points, spin-polarised): 29 s on 16 vCPUs (AMD EPYC).", "Our DFT code, r²SCAN+U single point (20 atoms, 180 k-points, spin-polarised): 39 s on 16 vCPUs (AMD EPYC).", "Together these used 18 vCPU-minutes."]}}